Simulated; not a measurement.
{"formula": "C6H9ClN2O2", "space_group": "C2/c", "property": "orbital make-up of the electronic states", "method": {"name": "r²SCAN+rVV10, with Löwdin's projections of the states", "program": "our DFT code", "known_error": "In our tests on 61 crystals, our DFT code and VASP agreed within 0.05 eV on a centre and 1 point on a share nine times in ten, but another choice of orbitals often changes a share by 10 to 60% of itself, and typically moves a centre by 0.1 eV, or by 0.3 for an early metal's d and 0.7 for a metal's p."}, "notes": ["Our DFT code projects the states on free atoms' orbitals, made orthogonal by Löwdin's method, and our own script averages over energy, so counts and shares are approximate.", "A shell's centre is the mean energy of the middle 80% of its filled states, over all its element's atoms, and its marks are the means around their 10% and 90% points. Its count includes its share of the bonds, so a formally empty shell has one too.", "What a shell has below the lowest energy that is counted, as in the 2s bands of N, O and F, is left out, so its count can be short.", "Energies are from the valence-band top, and states are counted down to −12 eV. A shell may have gaps between its marks, so its centre is a mean and needn't be a level. Weight in a distant band can pull a mark far out, and the centre too.", "The shares of the highest filled and the lowest empty state are means over any states that are degenerate with them. Those within 0.3 eV can differ, since a flatter band nearby can outweigh that state.", "The rest of the states lies in shells that aren't named, such as most elements' outer s, or in no orbital, as between the atoms.", "The remaining notes are on the crystal's structure and ground state.", "In a crystal of molecules, the gap in r²SCAN+rVV10 was typically 35 to 45% narrower than by G₀W₀ in our tests."], "structure": {"cell": {"a": 21.05, "b": 6.462, "c": 12.759, "beta": 125.91}, "sites": [["C", "8f", 0.0288, 0.096, 0.1531], ["C", "8f", 0.0291, 0.3948, 0.4058], ["C", "8f", 0.0466, 0.1911, 0.4202], ["C", "8f", 0.0859, 0.4324, 0.9637], ["C", "8f", 0.1283, 0.11, 0.4989], ["C", "8f", 0.1851, 0.2888, 0.5353], ["H", "8f", 0.0686, 0.3107, 0.001], ["H", "8f", 0.0951, 0.3651, 0.8948], ["H", "8f", 0.0971, 0.1446, 0.7233], ["H", "8f", 0.1377, 0.0029, 0.9453], ["H", "8f", 0.142, 0.0317, 0.5861], ["H", "8f", 0.1609, 0.4417, 0.6512], ["H", "8f", 0.1851, 0.3344, 0.453], ["H", "8f", 0.2064, 0.4111, 0.1058], ["H", "8f", 0.2444, 0.2495, 0.6176], ["O", "8f", 0.0401, 0.1065, 0.6683], ["O", "8f", 0.0486, 0.4278, 0.168], ["N", "8f", 0.0866, 0.2318, 0.2062], ["N", "8f", 0.1619, 0.4785, 0.5727], ["Cl", "8f", 0.2014, 0.2825, 0.8285]], "relaxed_in": "r²SCAN+rVV10", "starting_structure": "a measured one from the Crystallography Open Database"}, "values": {"filled_shells": {"C 2p": {"electrons_per_atom": 2.6, "centre_eV": -5.05, "lower_mark_eV": -9.0, "upper_mark_eV": -1.3}, "H 1s": {"electrons_per_atom": 0.6, "centre_eV": -5.55, "lower_mark_eV": -9.8, "upper_mark_eV": -2.5}, "O 2p": {"electrons_per_atom": 4.4, "centre_eV": -4.91, "lower_mark_eV": -9.6, "upper_mark_eV": -1.0}, "N 2p": {"electrons_per_atom": 3.4, "centre_eV": -5.12, "lower_mark_eV": -9.6, "upper_mark_eV": -0.5}, "Cl 3p": {"electrons_per_atom": 5.6, "centre_eV": -0.86, "lower_mark_eV": -1.7, "upper_mark_eV": -0.4}}, "shares_within_0.3_eV_of_the_valence_band_top_percent": {"C 2p": 38, "O 2p": 24, "N 2p": 24, "Cl 3p": 8, "H 1s": 4, "the rest": 1}, "shares_within_0.3_eV_of_the_conduction_band_bottom_percent": {"C 2p": 52, "N 2p": 19, "O 2p": 15, "H 1s": 7, "the rest": 6}, "shares_of_the_highest_filled_state_percent": {"O 2p": 43, "C 2p": 36, "Cl 3p": 9, "N 2p": 7, "H 1s": 4, "the rest": 1}, "shares_of_the_lowest_empty_state_percent": {"C 2p": 50, "N 2p": 20, "O 2p": 16, "H 1s": 8, "the rest": 5}}, "ground_state": {"method": "r²SCAN+rVV10", "program": "our DFT code", "energy_above_hull_meV_per_atom": 275, "magnetic_order": "none"}, "notes_on_the_results": {"notes": ["The remaining notes are on the crystal's structure and ground state.", "Its volume ends 8% smaller than in the measured structure from which it began. The calculation leaves out thermal and zero-point expansion.", "The crystal's relaxation began in space group P-1 with 80 atoms in the primitive cell, and ended within 0.03 Å of the higher symmetry of space group C2/c.", "Another structure of this formula, a measured one (COD 7214292) in space group Pca2_1, made of separate Cl and C₆H₉O₂N₂ groups whose atoms are bonded differently, lies 65 meV per atom below the crystal."]}, "run_times": {"this_property": ["Our DFT code, r²SCAN+rVV10 single point with density of states (80 atoms, 45 k-points, 360-point k-mesh for the density of states): 3.5 min on 16 vCPUs (AMD EPYC)."]}}